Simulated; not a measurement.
{"formula": "CsPu3F9", "space_group": "P-6m2", "property": "relaxed structure and formation energy", "method": {"name": "r²SCAN+U (U = 1 eV on Pu)", "program": "dft", "known_error": "On 18 oxides and halides of Np and Pu in our tests, each left out of the fit of its elements' energies, it missed measured formation enthalpies by 0.04 eV per atom on average, but, partly against estimated enthalpies, it put some halides 0.05 to 0.27 too low."}, "notes": ["A learned potential took the relaxation's first steps, and DFT finished it. No distortion of lower symmetry was looked for, except any that an order of spins or orbitals brings, so the crystal may be unstable against one.", "The values with spin–orbit coupling rest on a further run, with no atom moved and the spins started along c. All the others leave it out.", "The hull is built from a list of measured and predicted phases of these elements, in the same method. Most of those were relaxed by a learned potential and then loosely by DFT, which in a few left the potential's cell as it was.", "The energies of the metals with a U, and of O₂, F₂ and Cl₂, each have a shift that is fitted to measured formation enthalpies.", "The density takes Pu's mass number as 244.", "A label such as F1 counts that element's sites, in the structure's order.", "The formation energy is relative to bcc Cs, Pu's fitted energy and F₂'s fitted energy.", "Our list of phases has no other structure of this formula, so none was compared.", "The moments on plutonium are the spins alone, without the orbital moment, which opposes the spin and is usually as large or larger. The real moments on plutonium, and their order, may be quite different, or they may vanish. With five 5f electrons plutonium's real moment is about 1 μB at most, and with six it is zero, so a larger spin here doesn't mean a larger real moment.", "Plutonium has no stable isotope, so this crystal is radioactive.", "Its gap is called direct or indirect in the zone of the magnetic cell, which is twice as large as the crystal's primitive cell and folds its bands.", "The formation energy isn't corrected for spin–orbit coupling.", "In our tests on NpO₂ and PuO₂, the gap in r²SCAN+U was 0.9 to 1.4 eV too narrow (against the measured gaps in McCleskey et al., J. Appl. Phys. 113, 013515, 2013).", "r²SCAN+U can choose the wrong magnetic order, or give one to a crystal that really has none."], "caution": "Some of these results are doubtful; see the notes after them.", "structure": {"cell": {"a": 8.475, "c": 4.573}, "sites": [["Cs", "1a", 0, 0, 0], ["Pu", "3k", 0.4884, 0.5116, 0.5], ["F", "3j", 0.4941, 0.5059, 0], ["F", "3k", 0.168, 0.832, 0.5], ["F", "3k", 0.7909, 0.2091, 0.5]], "relaxed_in": "r²SCAN+U (U = 1 eV on Pu)", "before_relaxation": {"source": "a calculated one from the Alexandria database", "space_group": "P6/mmm", "cell": {"a": 8.827, "c": 4.637}, "sites": [["Cs", "1a", 0, 0, 0], ["Pu", "3g", 0.5, 0, 0.5], ["F", "3f", 0.5, 0, 0], ["F", "6m", 0.1979, 0.3958, 0.5]]}}, "values": {"formation_energy_eV_per_atom": -3.798, "energy_above_hull_meV_per_atom": 125, "band_gap_eV": 1.14, "gap_is_direct": true, "least_direct_gap_eV": 1.14, "density_g_per_cm3": 6.05, "volume_Å3_per_atom": 21.88, "magnetic_order": "antiferromagnetic", "kind_of_order_is_decided_in_this_method": true, "net_moment_μB_per_formula_unit": 0.0, "band_gap_with_spin_orbit_eV": 1.31, "dimensions_of_bonding": 3, "is_polar": false, "nearest_neighbours_Å": {"Pu–F": 2.29, "Cs–F": 3.36}, "neighbours": {"Cs": "12 F (6 at 3.36 and 6 at 3.83 Å) [6 more F at 4.24 Å]", "Pu": "6 F (2 at 2.29, 2 at 2.32 and 2 at 2.36 Å) [PuF₆ octahedron, angles 74 to 126°]", "F1": "2 Pu at 2.29 Å (176° apart)", "F2": "2 Pu at 2.36 Å (114° apart) and 2 Cs at 3.36 Å", "F3": "2 Pu at 2.32 Å (154° apart) and 2 Cs at 3.83 Å"}, "shortest_distances_of_other_pairs_Å": {"Pu–Pu": 3.94}, "lowest_mixture_of_other_formulas": [{"formula": "PuF3", "space_group": "P6_3cm", "share_of_atoms": 0.667, "formation_energy_eV_per_atom": -4.229, "structure_is_by_analogy": true}, {"formula": "Cs2PuF5", "space_group": "Pnma", "share_of_atoms": 0.308, "formation_energy_eV_per_atom": -3.586, "structure_is_from": "Alexandria"}, {"formula": "Pu", "share_of_atoms": 0.026}], "energy_above_that_mixture_meV_per_atom": 125}, "notes_on_the_results": {"notes": ["The crystal's relaxation began in space group P6/mmm with 13 atoms in the primitive cell, and didn't keep that symmetry.", "Through its 6 F, Pu shares corners with 6 Pu (Pu–F–Pu 114 to 176°). That count leaves out Cs.", "The lowest calculated mixture of competing phases rests on the fitted energy of Pu, with which that metal's compounds can be off by 1 eV for each of its atoms. Alloys and other metal-rich compounds of Pu are left out in r²SCAN+U, and one of them might lower the mixture.", "Against the structure on which the magnetic orders were first compared, the lowest one's relaxation strains the crystal by up to 2.9% and shifts atoms by up to 0.38 Å.", "Occupations of the f shells' natural orbitals, out of 1 for each spin, with U = 1 eV on Pu: Pu, majority 0.99 × 5, 0.11, 0.05 and minority 0.04 × 2, 0.03, 0.02, 0.01 × 2, 0.00. These 5f orbitals are found without spin–orbit coupling, which would mix them, so the real states are combinations of them.", "The electrons with a U may settle in several states, and this is the lowest that a search found in this cell."]}, "run_times": {"relaxation_and_ground_state": ["The learned potential PET-OMat, first guess at the structure, which DFT may not use (13 atoms): 8 s on 4 vCPUs (Intel Xeon).", "r²SCAN+U single point, 13 runs (spin-polarised): from 40 s (13 atoms, 45 k-points) to 2.4 min (13 atoms, 112 k-points, light settings) on 4 vCPUs (Intel Xeon), summing to 17 min.", "r²SCAN+U single point, 16 runs (spin-polarised): from 22 s (26 atoms, 4×4×4 k-mesh, light settings) to 2.1 min (26 atoms, 216 k-points) on 16 vCPUs, summing to 17 min.", "r²SCAN+U search for the lowest filling of the orbitals, 3 runs (spin-polarised, light settings): from 41 s (13 atoms, 16 k-points) to 68 s (26 atoms, 9 k-points) on 4 vCPUs (Intel Xeon), summing to 2.6 min.", "r²SCAN+U relaxation, 8 runs (spin-polarised): from 66 s (13 atoms, 144 k-points, 2 steps) to 8.3 min (26 atoms, 72 k-points, 12 steps) on 16 vCPUs, summing to 22 min.", "r²SCAN+U single point with band energies, 3 runs (26 atoms, spin-polarised): from 54 s (16 k-points, bands at 9 k-points) to 5.3 min (216 k-points, bands at 55 k-points) on 16 vCPUs (Intel Xeon), summing to 10 min.", "r²SCAN+U+SOC single point with band energies, 2 runs (26 atoms, 16 k-points): 7.3 min (bands at 9 k-points) and 42 min (with a search for the band edges over many further k-points) on 16 vCPUs (Intel Xeon).", "Together these used 28 vCPU-hours."]}}